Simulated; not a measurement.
{"film": "amorphous In₂O₃", "defect": "an oxygen vacancy", "method": "Plane-wave PAW DFT in VASP 6.6.1, with the potentials In_d, Ga_d_GW, Zn, O and H, at 450 eV, in a periodic amorphous cell of about 72 metal atoms, made self-consistent at the one k-point (¼, ¼, ¼). Each run begins with a rough one in PBEsol, which in a charged cell gives a BRMIX warning, as it starts from neutral atoms. Every run is a single point at a structure that r²SCAN relaxed in our DFT code, in a cell that a learned potential had quenched. A defect's structure is a minimum from a search about one site. It needn't be the lowest there, nor its charge the stable one. The cell has one defect for about 100 O, and a uniform background cancels any charge. Its O are matched to the perfect film's by the least movement, which also names any vacant site, and a distance from the defect is from the nearest of that site and its H. r²SCAN and LAK are meta-GGAs, and HSE06 is a screened hybrid. A quadrupole coupling, as NMR sees it, is C_Q = eQV_zz/h, where V_zz is the largest principal value in size of the electric field gradient at the nucleus, with the atoms at rest and no spin. η is that tensor's asymmetry, from 0 to 1, and near 1 the sign of C_Q means little. Q is 2.85783 for ²H, −25.58 for ¹⁷O, 772 for ¹¹⁵In, 107 for ⁷¹Ga and 122 for ⁶⁷Zn, in mb (Pyykkö, Mol. Phys. 116, 1328, 2018), the last good to 8%. The cores are frozen, so their polarisation is left out. The atoms described are any H, any hydroxyl's O, the nearest metal to any H on metal and, where electrons are trapped, the nearby metal or pair of metals whose spheres gain most s electrons in r²SCAN. Beside an H, those must also match the metals that hold the electrons in our DFT code. If that leaves no O or no metal, the most changed one is added, which is that within 4 Å whose 1s level the defect moves most, up or down. In, Ga and Zn count as bonded to O within 2.65, 2.35 and 2.5 Å, and to H within 2.45, 2.2 and 2.25, and H to O within 1.3.", "film's_making": "The film is modelled by 7 cubic, periodic and stoichiometric cells of 180 atoms, with no surface and no hydrogen of their own. A learned potential cooled each from a melt, at 30 K/ps from 1,900 to 700 K, at no pressure. Most compositions were cooled more slowly, but those like this one then tend to crystallise. 5 more of this film's cells were dropped for beginning to crystallise. r²SCAN relaxed the cells to zero pressure, though a cube keeps a shear stress of about 1 GPa, and aged them: it put a vacancy (neutral, and +2) or a proton at each O, or a hydride beside each metal atom, relaxed, undid that and relaxed again, and kept any form that was over 0.04 eV lower with no O–O or metal–metal bond. A wider search can still find lower ones. A sputtered or ALD film isn't made so, and its structure may differ.", "known_errors": "Against PySCF's r²SCAN with all electrons in 11 small molecules, the gradients at In, Ga and Zn were on average 10 to 12% too small with the usual potentials, and 2 to 4% with semicore ones, which free the next s and p shells. With either they were about 4% too small at O, and 3% too large at H. In four cells of amorphous InGaZnO₄, semicore potentials raised In's by 10%, Ga's by 9% and Zn's by 4%. No value here is corrected for that. In five defects' cells with the usual potentials, a cutoff of 600 eV or four k-points moved an element's in r²SCAN by under 1% on average. No larger cell was tried, and no second code has repeated a film.", "lab_check": "Against seven measured couplings of Zn, Ga and O in crystalline oxides and hydroxides, r²SCAN's median miss was 20%, which misses our bar of 15%, LAK's 20% and HSE06's 18%. r²SCAN's were 20 to 26% too small at three Ga, 43% at the one Zn, and up to 17% too large at three O. With semicore potentials, which we tried afterwards, its median miss was 18%. We found none at In or H, or in a film.", "series": "Quadrupole couplings: oxygen vacancies in amorphous In₂O₃", "cell": {"name": "cell 1, site 159", "atoms_with_no_defect": "In72 O108", "side_Å": 13.46, "film's_density_g/cm³": 6.77}, "charge": "0", "metals_about_the_vacant_site_in_the_perfect_film": "In3", "atoms_within_4_Å_of_the_defect_or_described_below,_by_their_numbers_in_this_cell,_xyz_in_Å": "the vacant site: 0.00 0.00 0.00; In 59: -0.90 0.40 -1.40; In 56: 1.94 0.74 -0.24; In 52: -0.73 -2.08 0.76; O 149: 0.33 -1.16 2.28; O 85: -2.01 -1.77 -0.85; O 76: 1.50 1.57 2.01; O 109: 1.55 0.85 -2.48; O 92: 2.81 -1.20 -0.21; In 47: -0.02 0.66 3.28; O 88: -2.98 0.99 -1.23; O 170: 1.81 2.85 -0.61; O 83: -0.91 -0.06 -3.50; O 128: -1.10 2.82 -2.10; O 154: -0.88 3.52 0.63; O 116: 0.43 -2.53 -2.70; O 136: 0.29 -3.80 0.25; In 16: 1.03 3.55 1.44", "about_this_form": ["This form is a minimum in r²SCAN, but not in HSE06. Relaxing it in HSE06 in our DFT code led to another structure, with a move of 0.8 Å. All values here, HSE06's included, are at r²SCAN's structure.", "In r²SCAN this form's highest filled level lies over the conduction edge or within 0.3 eV of it, so in a larger cell the band may take its electrons."], "nuclei": [{"nucleus": "¹⁷O of atom 149", "is": "the most changed O within 4 Å", "neighbours_(and_how_many_O_each_metal_has)": "In at 2.07 Å (4 O), In at 2.11 Å (5 O), In at 2.16 Å (6 O)", "from_the_defect_Å": 2.58, "in_the_perfect_film": "In at 2.09 Å (5 O), In at 2.09 Å (6 O), In at 2.11 Å (5 O)", "moved_from_there_Å": 0.19, "in_the_perfect_film_in_r²SCAN": {"C_Q_MHz": 5.74, "η": 0.28}, "C_Q_MHz": {"r²SCAN": 5.85, "LAK": 5.45, "HSE06": 6.13}, "η": {"r²SCAN": 0.58, "LAK": 0.55, "HSE06": 0.58}}, {"nucleus": "¹¹⁵In of atom 59", "is": "a metal with a share of the trapped electrons", "neighbours": "O at 2.15, 2.17, 2.51 and 2.52 Å; nearest metal In at 3.09 Å", "from_the_defect_Å": 1.71, "in_the_perfect_film": "O at 2.02, 2.07, 2.11, 2.29 and 2.60 Å; nearest metal In at 3.20 Å", "moved_from_there_Å": 0.32, "s_electrons_gained_in_r²SCAN": 0.16, "in_the_perfect_film_in_r²SCAN": {"C_Q_MHz": -315, "η": 0.98}, "C_Q_MHz": {"r²SCAN": -267, "LAK": -285, "HSE06": -289}, "η": {"r²SCAN": 0.92, "LAK": 0.86, "HSE06": 0.89}}, {"nucleus": "¹¹⁵In of atom 56", "is": "a metal with a share of the trapped electrons", "neighbours": "O at 2.12, 2.15, 2.28, 2.28 and 2.44 Å; nearest metal In at 3.09 Å", "from_the_defect_Å": 2.09, "in_the_perfect_film": "O at 2.10, 2.17, 2.18, 2.20, 2.32 and 2.52 Å; nearest metal In at 3.37 Å", "moved_from_there_Å": 0.12, "s_electrons_gained_in_r²SCAN": 0.05, "in_the_perfect_film_in_r²SCAN": {"C_Q_MHz": 271, "η": 0.16}, "C_Q_MHz": {"r²SCAN": -272, "LAK": -265, "HSE06": -286}, "η": {"r²SCAN": 0.84, "LAK": 0.84, "HSE06": 0.83}}], "other_atoms_within_4_Å": {"columns": "the atom (and its neighbours), its distance from the defect in Å, C_Q in MHz in the perfect film in r²SCAN, the same here in r²SCAN, LAK and HSE06, and η here in r²SCAN", "rows": ["In 52 (4 O, was 5 O) 2.33 149 233 229 246 0.68", "O 85 (In4) 2.81 3.40 -4.00 -3.68 -4.23 0.97", "O 76 (In4) 2.96 2.34 1.00 0.87 1.19 0.17", "O 109 (In4) 3.04 -1.36 -1.56 -1.34 -1.53 0.85", "O 92 (In3) 3.06 4.64 4.76 4.39 5.00 0.38", "In 47 (5 O) 3.35 196 191 188 199 0.82", "O 88 (In4) 3.38 3.08 2.32 2.05 2.57 0.37", "O 170 (In4) 3.43 -1.21 1.09 -0.98 1.19 0.97", "O 83 (In3) 3.62 3.90 4.07 3.73 4.36 0.41", "O 128 (In4) 3.68 4.73 4.52 4.25 4.77 0.53", "O 154 (In3) 3.68 5.22 4.95 4.55 5.17 0.05", "O 116 (In3) 3.73 4.52 4.48 4.18 4.71 0.63", "O 136 (In3) 3.82 3.91 3.61 3.23 3.89 0.32", "In 16 (5 O) 3.97 102 -100 -100 -104 0.52"]}, "run_times": ["r²SCAN ground state, with core levels and field gradients, in VASP, 2 runs (179 to 180 atoms): 429 to 620 s each on 16 vCPUs (AMD EPYC, Intel Xeon).", "LAK ground state, with core levels and field gradients, in VASP (179 atoms): 543 s on 16 vCPUs (AMD EPYC).", "HSE06 ground state, with core levels and field gradients, in VASP (179 atoms): 2,273 s on 16 vCPUs (AMD EPYC)."]}